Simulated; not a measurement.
{"formula": "TiAu2", "space_group": "I4/mmm", "property": "a structure, formation energy and energy above competing phases from up to four learned potentials", "method": {"name": "a look by learned potentials, starting from the crystal as relaxed in r²SCAN", "program": "UPET 0.3.1; MACE 0.3.16; ASE 3.30", "run_in": "the learned potential PET-OMATPES", "as_run": ["Learned potentials relaxed the crystal again, with its symmetry kept, so the structure and all values here come from their relaxations and not from DFT's. They give no moments and no gap. This is PET-OMATPES's structure."], "in_general": "Up to four learned potentials, and not DFT, relax the crystal, its elements and its likeliest competing phases: PET-MAD 1.6 and PET-OMATPES, which learned r²SCAN, and PET-OMat and MACE-MPA-0, which learned PBE. The first that suits it gives the values. None has dispersion or tells magnetic orders apart. For nine in ten dense, nonmagnetic crystals, volume was within 1% of r²SCAN's, and energy above competing phases within 25 meV per atom. ASE relaxes each structure, and our own scripts compare their energies. A gas is taken as a solid, with a fixed correction to r²SCAN's gas in the potentials that learned that functional."}, "notes": ["potential | learned from | space group | volume (Å³ per atom) | formation energy (eV per atom) | height above the lowest mixture (meV per atom)", "Fixed settings of the potentials' relaxations of a crystal and its competing phases, unless a run says otherwise: BFGS moves the atoms and the cell together, in steps of up to 0.15 Å, until the forces are under 0.003 eV/Å or ten energies in a row lie within 0.04 meV per atom. It stops after 300 steps, or fewer in a cell of over 20 atoms, and has then settled only if its energy moved by under 2 meV per atom in the last fifth of those steps."], "caution": "Some of these results are doubtful; see the notes after them.", "structure": {"cell": {"a": 3.434, "c": 8.586}, "sites": [["Ti", "2a", 0, 0, 0], ["Au", "4e", 0, 0, 0.3356]], "relaxed_in": "r²SCAN", "starting_structure": "a calculated one from the Materials Project"}, "values": {"volume_in_a_learned_potential_at_its_own_relaxed_structure_in_Å³_per_atom": 16.89, "formation_energy_in_a_learned_potential_at_its_own_relaxed_structures_in_eV_per_atom": -0.485, "energy_above_competing_phases_in_a_learned_potential_at_its_own_relaxed_structures_in_meV_per_atom": -51}, "notes_on_the_results": {"notes": ["Learned potentials relaxed the crystal again, with its symmetry kept, so the structure and all values here come from their relaxations and not from DFT's. They give no moments and no gap. This is PET-OMATPES's structure.", "Relaxed TiAu₂: space group I4/mmm, 3 atoms in the primitive cell, 16.89 Å³ per atom, 14.48 g/cm³", "{\"group\": \"I4/mmm\", \"cell\": {\"a\": 3.439, \"c\": 8.571}, \"sites\": [[\"Ti\", \"2a\", 0, 0, 0], [\"Au\", \"4e\", 0, 0, 0.3357]]}", "Neighbours: Ti has 10 Au (8 at 2.81 and 2 at 2.88 Å) and 4 Ti at 3.44 Å. Au has 5 Ti (4 at 2.81 and 1 at 2.88 Å) and 5 Au (1 at 2.82 and 4 at 2.84 Å).", "PET-OMATPES | r²SCAN | I4/mmm | 16.89 | −0.485 | −51", "PET-OMat | PBE | I4/mmm | 17.13 | −0.468 | −55", "MACE-MPA-0 | PBE | I4/mmm | 17.22 | −0.429 | −56", "Each potential's energies are on its own scale. It relaxed the elements too, and the listed phases that were likeliest to compete: 7 compounds of other formulas. In PET-OMATPES the energy above these competing phases is −51 meV per atom, which is the height above the mixture.", "PET-MAD is left out, since it learned from calculations without spin. Given the above, the following numbers count as no result, and can be far off. PET-MAD gave a volume of 16.92 Å³ per atom, a formation energy of −0.448 eV per atom and a height of −51 meV per atom above the lowest mixture.", "In PET-OMATPES, the lowest mixture is 67% Ti₂Au₃ (structure by analogy, space group P4/nmm) and 33% TiAu₄ (from the Materials Project, space group I4/m), by atoms. In PET-OMat, MACE-MPA-0 and PET-MAD, it is 56% Ti₂Au₃ (structure by analogy, space group P4/nmm) and 44% TiAu₃ (structure by analogy, space group Pmmn), by atoms.", "Relaxing the crystal took 5 steps in PET-OMATPES (from PET-MAD's result), 9 steps in PET-OMat and 8 steps in MACE-MPA-0."]}, "run_times": {"this_calculation": ["The learned potentials MACE-MPA-0, PET-MAD, PET-OMat and PET-OMATPES, relaxation in each, 13 runs: from 20 s (3 atoms) to 41 s (2 atoms) on 4 vCPUs (AMD EPYC), summing to 6.2 min."]}}